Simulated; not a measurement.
{"formula": "Cs4BeSb2", "space_group": "R-3m", "property": "effective masses", "method": {"name": "r²SCAN+rVV10 without spin–orbit coupling or phonons, as the bare bands' conductivity masses, averaged over each edge's carriers at 300 K", "program": "The DFT code and BoltzTraP2 26.3.1", "known_error": "In our tests against HSE06 with spin–orbit coupling, r²SCAN's mean masses were 8% off for the electrons of 12 semiconductors and 13% off for the holes of nine, which were mostly too light."}, "notes": ["A carrier's mass is the harmonic mean over directions.", "The distance to the next band is the least at one k-point, among the states within 0.1 eV of the edge.", "Spin–orbit coupling on its heavy atoms can change the masses markedly.", "Coordinates of k are in the reciprocal axes of the conventional cell.", "The remaining notes are on the crystal's structure and ground state.", "The gap in r²SCAN+rVV10 is typically 20 to 30% too narrow, by our tests."], "values": {"electron_mass_mₑ": 0.38, "electron_masses_by_direction_mₑ": {"in the ab plane": 0.43, "along c": 0.31}, "electron_density_of_states_mass_mₑ": 0.37, "effective_density_of_conduction_states_at_300_K_per_cm3": 5.6e+18, "conduction_bottom_at": "Γ", "distance_to_the_next_conduction_band_eV": 0.67, "hole_mass_mₑ": 1.8, "hole_masses_by_direction_mₑ": {"in the ab plane": 2.0, "along c": 1.5}, "hole_density_of_states_mass_mₑ": 3.6, "effective_density_of_valence_states_at_300_K_per_cm3": 1.7e+20, "valence_top_at": "zone-boundary point k = (0.5, 0, 0.5)", "distance_to_the_next_valence_band_eV": 0.12}, "structure": {"cell": {"a": 6.381, "c": 29.256}, "sites": [["Cs", "6c", 0, 0, 0.2077], ["Cs", "6c", 0, 0, 0.3634], ["Be", "3a", 0, 0, 0], ["Sb", "6c", 0, 0, 0.0775]], "relaxed_in": "r²SCAN+rVV10", "starting_structure": "a calculated one, made by putting other elements into a structure from the Materials Project or the Crystallography Open Database and relaxing it with the learned potential PET-OMat"}, "ground_state": {"method": "r²SCAN+rVV10", "program": "dft", "energy_above_hull_meV_per_atom": 4, "magnetic_order": "none"}, "run_times": {"this_property": ["r²SCAN+rVV10 single point with band energies, 2 runs (7 atoms, 36 k-points): 11 s (bands at 28 k-points) and 12 s (bands at 22 k-points) on 4 vCPUs (Intel Xeon).", "r²SCAN+rVV10 single point with band energies, 4 runs (7 atoms, 36 k-points): from 7 s (bands at 127 k-points) to 15 s (bands at 320 k-points) on 16 vCPUs, summing to 38 s.", "BoltzTraP2, band interpolation and Boltzmann transport (7 atoms, 3 bands, 316 irreducible k-points): 8 s on 4 vCPUs (AMD EPYC).", "Together these used 12 vCPU-minutes."]}}